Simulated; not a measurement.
{"material": "HfO2 with Y on 6.25% of the cation sites and Ta on 6.25% of the cation sites, as a (001) film at -2% biaxial strain", "series": ["Fluorite oxides with 2 Y on cation sites and 2 Ta on cation sites, in a cell of 32 formula units, as a (001) film at -2% strain: the host changes", "HfO2 with 2 Y on cation sites and 2 Ta on cation sites, in a cell of 32 formula units, as a (001) film: the strain changes", "HfO2 with 2 X on cation sites and 2 Ta on cation sites, in a cell of 32 formula units, as a (001) film at -2% strain: the element X changes"], "method": "Plane-wave PAW DFT in our DFT code, with static nuclei, in a neutral periodic cell of 32 formula units, Hf28Y2Ta2O64. Structures were searched with the learned potential PET-MAD, which also proposed the steps, and relaxed on r²SCAN+rVV10's forces at the k-point (¼, ¼, ¼). Values in r²SCAN, PBEsol and LDA are each relaxed again in that functional, on its own lattice, and HSE06's are single points on the r²SCAN+rVV10 structures. Energies, gaps and charges are taken on four k-points that include Γ, after a search for lower electronic states, which also tries spin in the main method, and in the others if the gap is narrow. A gap is between the last filled and the first empty level there, a defect's included. The smooth cutoff is centred at 570 eV, or 510 eV in HSE06. The film is a bulk cell with no surfaces, whose plane is held at this strain from the same composition's stress-free polar phase (positive is tensile). It can stretch and shear out of that plane. The polar phase's long axis is a, its polar and spacer layers alternate along b, and its polar axis is c. Space groups are those of the pure oxides. Each phase was tested for a plateau by relaxing its atoms further, towards 0.001 eV/Å, and then its cell if they moved, and any fall of over 0.5 meV per formula unit was kept. The cations are in one fixed quasi-random arrangement. Coordinations are Hoppe's effective ones, with their weighted bond lengths. The search for the tetragonal phase leans against forms in which Hf and Zr lose their eighth bond, and of two searches for a sevenfold phase, one that keeps it whole is preferred to one that half collapses. Each rival phase is clamped to the same plane, in the lowest of the orientations that fit it best. The polar phase has the film's named orientation, and is listed again in its own lowest one, which is the fair match for its rivals. Lattices are in the first one's axes. The orientations that are tried follow the pure phase's shape and symmetry, so with dopants or vacancies an untried one can lie lower. The other methods keep the main one's orientations, which needn't be their lowest, as the functionals differ in how far they favour a denser one. A phase that wasn't found may last in an orientation that fits less well. Two cells' levels are lined up by the mean electrostatic potential at their O atoms. There is no vibrational, surface or interface energy.", "known_errors": ["The checks against measurements give mean differences, for r²SCAN+rVV10 unless another method is named. Our marks were set beforehand. A value's is in brackets, and changes between compositions or stresses have to be within 50% of their size, with 80% going the right way.", "The polar phase's lattice constants, against measured ones of HfO2 with Ce, Y or Zr and of ZrO2: 0.6% off on 16 values (mark 1%). This met our marks.", "The HSE06 gap, against a film of Hf0.5Zr0.5O2: 6% too high on 1 value (mark 10%). This met our marks.", "The tetragonal phase's energy over the monoclinic's at 0 K, against the heats of that change in hot HfO2 and ZrO2: 28% too high on 2 values (mark 30%); the change is 98% off. This missed our marks.", "Whether the dopants with which one lab found a high remanent polarisation (Y, La, Sr, Ba, Nd, Sm and Er) favour polar over monoclinic HfO2, at 6.25%, more than those with a low one (Al, Ga, In, Mg, Co and Ni): 42 of 42 pairs go the right way. This met our marks. The order within either group wasn't tested.", "Which way HfO2's phases move with more Y, Sr, Ba, Mg or Ce, against experiment: 5 of 6 go the right way. This met our marks. The wrong one is Mg's.", "Other dopants weren't checked, nor the effects of vacancies or strain.", "VASP's r²SCAN+rVV10 differs by 6% on 23 energies (of 36 meV per formula unit on average).", "In undoped crystals, on 33 energies (of 47 meV per formula unit on average), the differences from the RPA are 6% for r²SCAN+rVV10, 33% for r²SCAN, 13% for PBEsol, 35% for LDA and 50% for HSE06.", "A doped cell's stress-free phases are searched twice, the second time harder. So a lower form may remain.", "Another quasi-random arrangement of the dopants changed 84 energies between phases by 24% on average, and 28 meV per formula unit at most."], "doubts": ["Some of these results are doubtful; see the notes after them."], "energy_over_the_polar_phase_meV_per_formula_unit": {"monoclinic (P2₁/c)": {"r²SCAN+rVV10": -28.2, "r²SCAN": -44.3, "PBEsol": -43.7, "LDA": -32.0, "HSE06": -48.7, "methods_agree_on_the_sign": "yes"}, "antipolar orthorhombic (Pbca)": {"r²SCAN+rVV10": -49.4, "r²SCAN": -43.7, "PBEsol": -45.0, "LDA": -48.8, "HSE06": -52.7, "methods_agree_on_the_sign": "yes"}, "tetragonal (P4₂/nmc)": {"r²SCAN+rVV10": 41.2, "r²SCAN": 35.7, "PBEsol": 36.6, "LDA": 39.1, "HSE06": 25.3, "methods_agree_on_the_sign": "yes"}, "non-polar orthorhombic (Pbcn)": {"r²SCAN+rVV10": 25.5, "r²SCAN": -18.0, "PBEsol": 24.6, "HSE06": -48.8, "methods_agree_on_the_sign": "no among these, but there is no value in LDA"}, "best-oriented polar": {"r²SCAN+rVV10": -23.7, "r²SCAN": -22.2, "PBEsol": -22.7, "LDA": -24.2, "HSE06": -32.9, "methods_agree_on_the_sign": "yes"}}, "lowest_of_these": {"r²SCAN+rVV10": "antipolar", "r²SCAN": "monoclinic or antipolar (within 2 meV)", "PBEsol": "antipolar or monoclinic (within 2 meV)", "LDA": "antipolar", "HSE06": "antipolar"}, "changes": {"from": "HfO2 with Y on 6.25% of the cation sites and Ta on 6.25% of the cation sites, as a (001) film at 0% biaxial strain", "the monoclinic (P2₁/c) phase's energy over that of the polar phase in the film's named orientation, in meV per formula unit": {"r²SCAN+rVV10": 3.5, "r²SCAN": 1.5, "PBEsol": 4.0, "LDA": 5.6, "HSE06": 2.3, "methods_agree_on_the_sign": "too close to tell"}, "the antipolar orthorhombic (Pbca) phase's energy over that of the polar phase in the film's named orientation, in meV per formula unit": {"r²SCAN+rVV10": -31.6, "r²SCAN": -30.3, "PBEsol": -30.1, "LDA": -31.6, "HSE06": -42.6, "methods_agree_on_the_sign": "yes"}, "the tetragonal (P4₂/nmc) phase's energy over that of the polar phase in the film's named orientation, in meV per formula unit": {"r²SCAN+rVV10": -19.4, "r²SCAN": -21.6, "PBEsol": -20.2, "LDA": -18.2, "HSE06": -29.2, "methods_agree_on_the_sign": "yes", "note": "In the other case the tetragonal cell has lost many of its eighth bonds."}, "the non-polar orthorhombic (Pbcn) phase's energy over that of the polar phase in the film's named orientation, in meV per formula unit": {"r²SCAN+rVV10": -51.6, "r²SCAN": -52.5, "PBEsol": -48.5, "HSE06": -52.4, "methods_agree_on_the_sign": "yes among these, but there is no value in LDA", "note": "The other case's record lists a doubt on this."}, "the best-oriented polar phase's energy over that of the polar phase in the film's named orientation, in meV per formula unit": {"r²SCAN+rVV10": -23.7, "r²SCAN": -22.2, "PBEsol": -22.7, "LDA": -24.2, "HSE06": -32.9, "methods_agree_on_the_sign": "yes"}, "the polar phase's gap, in eV": {"r²SCAN+rVV10": 0.01, "r²SCAN": 0.0, "PBEsol": -0.01, "LDA": -0.02, "HSE06": 0.0, "methods_agree_on_the_sign": "too close to tell"}, "the polar phase's last filled and first empty levels, in eV": {"HSE06": [0.05, 0.05]}}, "phases": {"polar orthorhombic (Pca2₁)": {"search": "PET-MAD relaxed 17 starts, of which 17 kept this phase, and r²SCAN+rVV10 refined 1.", "r²SCAN+rVV10": {"a_b_c_A": [5.134, 4.929, 5.125], "angles_deg": [89.7, 89.9, 90.0], "volume_per_cation_site_A3": 32.42, "by_element": {"Y": {"coordination": 6.8, "bond_A": 2.235, "bader_charge_e": 2.24}, "Hf": {"coordination": 6.8, "bond_A": 2.116, "bader_charge_e": 2.73}, "Ta": {"coordination": 6.7, "bond_A": 2.035, "bader_charge_e": 3.04}, "O": {"coordination": 3.4, "bond_A": 2.112, "bader_charge_e": -1.36}}, "mean_anion_shifts_from_fluorite_A": {"tetragonal_along_a": 0.338, "polar_along_c": 0.298, "antipolar_along_c": 0.297}, "mean_stress_in_the_plane_GPa": -10.3, "rms_shift_from_the_pure_phase_A": 0.08}, "r²SCAN": {"a_b_c_A": [5.15, 4.941, 5.138], "angles_deg": [89.7, 89.9, 90.0]}, "PBEsol": {"a_b_c_A": [5.13, 4.929, 5.124], "angles_deg": [89.7, 89.9, 90.0]}, "LDA": {"a_b_c_A": [5.085, 4.889, 5.083], "angles_deg": [89.7, 89.9, 90.0]}, "gap_eV": {"r²SCAN+rVV10": 4.24, "r²SCAN": 4.24, "PBEsol": 3.72, "LDA": 3.71, "HSE06": 5.39}}, "monoclinic (P2₁/c)": {"search": "PET-MAD relaxed 20 starts, of which 20 kept this phase, and r²SCAN+rVV10 refined 4.", "r²SCAN+rVV10": {"a_b_c_A": [5.134, 4.929, 5.339], "angles_deg": [98.0, 90.0, 90.0], "volume_per_cation_site_A3": 33.45, "by_element": {"Y": {"coordination": 6.7, "bond_A": 2.222, "bader_charge_e": 2.23}, "Hf": {"coordination": 6.6, "bond_A": 2.108, "bader_charge_e": 2.71}, "Ta": {"coordination": 6.5, "bond_A": 2.027, "bader_charge_e": 3.04}, "O": {"coordination": 3.4, "bond_A": 2.107, "bader_charge_e": -1.35}}, "mean_stress_in_the_plane_GPa": -9.9}, "r²SCAN": {"a_b_c_A": [5.15, 4.941, 5.373], "angles_deg": [98.1, 90.0, 90.0]}, "PBEsol": {"a_b_c_A": [5.13, 4.929, 5.357], "angles_deg": [98.3, 90.0, 90.0]}, "LDA": {"a_b_c_A": [5.085, 4.889, 5.302], "angles_deg": [98.3, 90.0, 90.0]}, "gap_eV": {"r²SCAN+rVV10": 4.21, "r²SCAN": 4.19, "PBEsol": 3.64, "LDA": 3.62, "HSE06": 5.34}, "last_filled_and_first_empty_levels'_shifts_from_the_polar_phase_eV": {"HSE06": [-0.08, -0.13]}}, "antipolar orthorhombic (Pbca)": {"search": "PET-MAD relaxed 17 starts, of which 17 kept this phase, and r²SCAN+rVV10 refined 1.", "r²SCAN+rVV10": {"a_b_c_A": [5.134, 4.929, 5.231], "volume_per_cation_site_A3": 33.1, "by_element": {"Y": {"coordination": 6.8, "bond_A": 2.26, "bader_charge_e": 2.25}, "Hf": {"coordination": 6.8, "bond_A": 2.134, "bader_charge_e": 2.73}, "Ta": {"coordination": 6.8, "bond_A": 2.051, "bader_charge_e": 3.04}, "O": {"coordination": 3.4, "bond_A": 2.13, "bader_charge_e": -1.36}}, "mean_stress_in_the_plane_GPa": 0.3}, "r²SCAN": {"a_b_c_A": [5.15, 4.941, 5.242]}, "PBEsol": {"a_b_c_A": [5.13, 4.929, 5.229]}, "LDA": {"a_b_c_A": [5.085, 4.889, 5.187]}, "gap_eV": {"r²SCAN+rVV10": 4.21, "r²SCAN": 4.2, "PBEsol": 3.7, "LDA": 3.69, "HSE06": 5.36}, "last_filled_and_first_empty_levels'_shifts_from_the_polar_phase_eV": {"HSE06": [-0.14, -0.18]}}, "tetragonal (P4₂/nmc)": {"search": "PET-MAD relaxed 26 starts, of which 26 kept this phase, and r²SCAN+rVV10 refined 2.", "r²SCAN+rVV10": {"a_b_c_A": [5.134, 4.929, 5.262], "angles_deg": [93.0, 89.0, 90.0], "volume_per_cation_site_A3": 33.24, "by_element": {"Y": {"coordination": 7.6, "bond_A": 2.294, "bader_charge_e": 2.26}, "Hf": {"coordination": 6.4, "bond_A": 2.116, "bader_charge_e": 2.73}, "Ta": {"coordination": 4.8, "bond_A": 1.936, "bader_charge_e": 3.0}, "O": {"coordination": 3.2, "bond_A": 2.111, "bader_charge_e": -1.36}}, "mean_stress_in_the_plane_GPa": -5.4, "rms_shift_from_the_pure_phase_A": 0.25, "share_of_Hf_and_Zr_with_eight_bonds_of_those_that_vacancies_allow": 0.36}, "r²SCAN": {"a_b_c_A": [5.15, 4.941, 5.287], "angles_deg": [93.1, 88.9, 90.0]}, "PBEsol": {"a_b_c_A": [5.13, 4.929, 5.256], "angles_deg": [93.3, 88.9, 90.0]}, "LDA": {"a_b_c_A": [5.085, 4.889, 5.182], "angles_deg": [92.9, 89.3, 90.0]}, "gap_eV": {"r²SCAN+rVV10": 4.43, "r²SCAN": 4.43, "PBEsol": 3.93, "LDA": 3.9, "HSE06": 5.59}, "last_filled_and_first_empty_levels'_shifts_from_the_polar_phase_eV": {"HSE06": [-0.11, 0.09]}}, "non-polar orthorhombic (Pbcn)": {"search": "PET-MAD relaxed 17 starts, of which 17 kept this phase, and r²SCAN+rVV10 refined 1.", "r²SCAN+rVV10": {"a_b_c_A": [5.134, 4.929, 5.731], "volume_per_cation_site_A3": 36.26, "by_element": {"Y": {"coordination": 5.8, "bond_A": 2.216, "bader_charge_e": 2.26}, "Hf": {"coordination": 5.8, "bond_A": 2.074, "bader_charge_e": 2.73}, "Ta": {"coordination": 5.6, "bond_A": 1.982, "bader_charge_e": 3.05}, "O": {"coordination": 2.8, "bond_A": 2.072, "bader_charge_e": -1.36}}, "mean_stress_in_the_plane_GPa": -2.6}, "r²SCAN": {"a_b_c_A": [5.15, 4.941, 5.76]}, "PBEsol": {"a_b_c_A": [5.13, 4.929, 5.738]}, "gap_eV": {"r²SCAN+rVV10": 4.8, "r²SCAN": 4.79, "PBEsol": 4.29, "HSE06": 5.94}, "last_filled_and_first_empty_levels'_shifts_from_the_polar_phase_eV": {"HSE06": [-0.4, 0.15]}}, "best-oriented polar": {"search": "PET-MAD relaxed 18 starts, of which 18 kept this phase, and r²SCAN+rVV10 refined 2.", "r²SCAN+rVV10": {"a_b_c_A": [5.134, 4.929, 5.257], "angles_deg": [90.0, 89.9, 90.0], "volume_per_cation_site_A3": 33.26, "by_element": {"Y": {"coordination": 6.8, "bond_A": 2.254, "bader_charge_e": 2.25}, "Hf": {"coordination": 6.7, "bond_A": 2.13, "bader_charge_e": 2.73}, "Ta": {"coordination": 6.6, "bond_A": 2.044, "bader_charge_e": 3.04}, "O": {"coordination": 3.4, "bond_A": 2.127, "bader_charge_e": -1.36}}, "mean_stress_in_the_plane_GPa": -0.7}, "r²SCAN": {"a_b_c_A": [5.15, 4.941, 5.273]}, "PBEsol": {"a_b_c_A": [5.13, 4.929, 5.253], "angles_deg": [90.0, 89.9, 90.0]}, "LDA": {"a_b_c_A": [5.085, 4.889, 5.207], "angles_deg": [90.0, 89.9, 90.0]}, "gap_eV": {"r²SCAN+rVV10": 4.22, "r²SCAN": 4.24, "PBEsol": 3.72, "LDA": 3.71, "HSE06": 5.38}, "last_filled_and_first_empty_levels'_shifts_from_the_polar_phase_eV": {"HSE06": [-0.05, -0.07]}}}, "r²SCAN+rVV10_structure_of_the_polar_phase": {"cell_A": [[10.268, 0.0, 0.0], [0.0, 9.859, 0.0], [0.024, 0.054, 10.249]], "fractional_positions": {"Y": "0.0130 0.0078 0.0022; 0.5140 0.5052 0.5014", "Hf": "0.0174 0.0092 0.5000; 0.9836 0.2411 0.2517; 0.9840 0.2400 0.7491; 0.0157 0.5102 0.9998; 0.0168 0.5088 0.4998; 0.9822 0.7406 0.2520; 0.9816 0.7398 0.7488; 0.2342 0.0104 0.2491; 0.2327 0.0113 0.7502; 0.2649 0.2394 0.9976; 0.2675 0.2381 0.4973; 0.2334 0.5092 0.7517; 0.2685 0.7425 0.9975; 0.2658 0.7419 0.5012; 0.5172 0.0104 0.0012; 0.5162 0.0091 0.4984; 0.4848 0.2404 0.2510; 0.4831 0.2386 0.7508; 0.5172 0.5085 0.9998; 0.4845 0.7405 0.2497; 0.7343 0.0110 0.2503; 0.7356 0.0102 0.7521; 0.7673 0.2428 0.0018; 0.7680 0.2399 0.5006; 0.7332 0.5116 0.2498; 0.7336 0.5090 0.7503; 0.7677 0.7405 0.9982; 0.7660 0.7400 0.4994", "Ta": "0.2327 0.5113 0.2482; 0.4835 0.7406 0.7490", "O": "0.1336 0.1553 0.1302; 0.1214 0.1467 0.3756; 0.1298 0.1473 0.6236; 0.1270 0.1551 0.8697; 0.0680 0.4200 0.1905; 0.1895 0.4149 0.4243; 0.0669 0.4128 0.6821; 0.1877 0.4166 0.9362; 0.1363 0.6458 0.1281; 0.1200 0.6458 0.3737; 0.1320 0.6457 0.6243; 0.1194 0.6470 0.8754; 0.0693 0.9105 0.1966; 0.1883 0.9131 0.4365; 0.0679 0.9101 0.6809; 0.1928 0.9097 0.9266; 0.3806 0.1097 0.1245; 0.3709 0.0944 0.3741; 0.3803 0.1018 0.6244; 0.3712 0.1014 0.8754; 0.3121 0.3482 0.1879; 0.4336 0.3239 0.4274; 0.3179 0.3419 0.6763; 0.4337 0.3381 0.9335; 0.3775 0.5986 0.1270; 0.3589 0.6063 0.3679; 0.3808 0.6127 0.6344; 0.3726 0.6060 0.8742; 0.3202 0.8420 0.1744; 0.4381 0.8330 0.4352; 0.3211 0.8379 0.6873; 0.4420 0.8351 0.9252; 0.6306 0.1481 0.1251; 0.6200 0.1458 0.3742; 0.6304 0.1433 0.6257; 0.6177 0.1487 0.8768; 0.5645 0.4126 0.1818; 0.6928 0.4076 0.4252; 0.5683 0.4103 0.6967; 0.6873 0.4172 0.9373; 0.6279 0.6484 0.1223; 0.6251 0.6539 0.3706; 0.6284 0.6560 0.6324; 0.6165 0.6516 0.8720; 0.5652 0.9139 0.1845; 0.6865 0.9148 0.4368; 0.5615 0.9069 0.6898; 0.6873 0.9158 0.9361; 0.8754 0.1103 0.1320; 0.8709 0.1030 0.3765; 0.8823 0.1012 0.6257; 0.8635 0.1114 0.8710; 0.8204 0.3448 0.1804; 0.9411 0.3344 0.4364; 0.8163 0.3386 0.6808; 0.9396 0.3371 0.9348; 0.8822 0.6063 0.1240; 0.8713 0.6009 0.3750; 0.8793 0.6023 0.6232; 0.8691 0.5966 0.8743; 0.8172 0.8407 0.1787; 0.9354 0.8360 0.4334; 0.8144 0.8392 0.6811; 0.9314 0.8282 0.9232"}}, "notes_on_the_results": {"doubts": ["The cell that is listed as tetragonal is so only on average. It has distorted with the cell's own period, and only 36% of the Hf and Zr that could have eight bonds keep them. An undistorted tetragonal phase would lie higher.", "In LDA, the Pbcn phase relaxed to a structure nearer to the monoclinic phase. It ended 0.18 Å rms from the pure monoclinic phase, with 0 atoms over 0.7 Å from its sites, and 28% of the way to the tetragonal phase."]}, "run_times": ["one phase's search with PET-MAD, and its r²SCAN+rVV10 relaxations in our DFT code, 10 runs (96 atoms): 186 to 580 s each on 4 vCPUs (AMD EPYC).", "tighter r²SCAN+rVV10 relaxations of the phases in our DFT code, 7 runs (96 atoms): 65 to 107 s each on 8 vCPUs (AMD EPYC, AMD EPYC 9755).", "one phase's r²SCAN+rVV10 relaxations in our DFT code as a clamped film, with starts and steps from PET-MAD, 6 runs (96 atoms): 166 to 566 s each on 8 vCPUs (AMD EPYC 9755, Intel Xeon).", "r²SCAN+rVV10 single points in our DFT code, with a search for lower electronic states and Bader charges (96 atoms): 2,565 s on 8 vCPUs (AMD EPYC 9755).", "the phases, bands and saddle relaxed again in r²SCAN, in our DFT code, with steps from PET-MAD (96 atoms): 3,083 s on 8 vCPUs (AMD EPYC 9755).", "tighter r²SCAN relaxations of the phases in our DFT code (96 atoms): 499 s on 8 vCPUs (AMD EPYC 9755).", "r²SCAN single points in our DFT code, with a search for lower electronic states (96 atoms): 1,214 s on 8 vCPUs (AMD EPYC 9755).", "the phases, bands and saddle relaxed again in PBEsol, in our DFT code, with steps from PET-MAD (96 atoms): 2,054 s on 8 vCPUs (AMD EPYC 9755).", "tighter PBEsol relaxations of the phases in our DFT code (96 atoms): 370 s on 8 vCPUs (AMD EPYC 9755).", "PBEsol single points in our DFT code, with a search for lower electronic states (96 atoms): 346 s on 8 vCPUs (AMD EPYC 9755).", "the phases, bands and saddle relaxed again in LDA, in our DFT code, with steps from PET-MAD (96 atoms): 1,892 s on 8 vCPUs (AMD EPYC 9755).", "tighter LDA relaxations of the phases in our DFT code (96 atoms): 236 s on 8 vCPUs (AMD EPYC 9755).", "LDA single points in our DFT code, with a search for lower electronic states (96 atoms): 287 s on 8 vCPUs (AMD EPYC 9755).", "HSE06 single points in our DFT code, with a search for lower electronic states (96 atoms): 91 s on one H100."]}